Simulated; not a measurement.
{"formula": "MoS2", "space_group": "P6_3/mmc", "property": "point defect", "of": {"defect": "Sb on S's site"}, "method": {"name": "DD-RSH-CAM supercell at one k-point, with the atoms relaxed from where r²SCAN+rVV10 left them after a search in PBEsol, and corrected for its size, with r²SCAN+rVV10's changes of energy in a larger supercell of 114 atoms", "program": "VASP 6.6.1, with our DFT code for the band gap and the permittivities, and pydefect 0.10.1 for the correction", "known_error": "This sort of defect wasn't checked systematically, but donors' levels deeper than 0.1 eV were 0.4 eV from measured ones on average, and anion vacancies' 0.2 eV; those tests had no larger supercell and no relaxation in the hybrid. This method failed a later check on impurities of many sorts, though it would have passed without the cases in Ge. It missed 6 of 24 measured levels, and we allowed at most a fifth. With each missed one put at a band edge, it was off by 19% of the gap on average, and a guess of mid-gap by 28%. That leaves out 82 more, which it hadn't settled or hadn't been run for. Of the 17 in hosts other than Ge it missed 3, and was off by 14%, against that guess's 25%."}, "notes": ["Charges from +1 to −1 were calculated, in a supercell of 54 atoms whose images lie 9.5 Å apart. There, at one mean-value k-point, away from Γ, VASP relaxed ten defect structures with PBEsol, and then, with r²SCAN+rVV10, the best at each charge that the defect held. A relaxation stops, often at its first step in the second functional, once it is predicted to gain under 4 meV more in the first or 8 meV in the second, and that gain is counted. One that runs out of steps may have up to 50 meV left. The size correction (after Kumagai and Oba) uses a static permittivity of 5.8 to 14.8 by axis.", "Only the nearest neighbours are listed, so longer bonds may be left out."], "caution": "Some of these results are doubtful; see the notes after them.", "values": {"host_band_gap_eV": 1.47, "stable_charges": [0, -1], "transition_levels": [{"charges": "0/-1", "above_valence_band_eV": null, "below_conduction_band_eV": null}]}, "structure": {"cell": {"a": 3.173, "c": 12.435}, "sites": [["Mo", "2c", "1/3", "2/3", 0.25], ["S", "4f", "1/3", "2/3", 0.6249]], "relaxed_in": "r²SCAN+rVV10", "starting_structure": "a measured one from the Crystallography Open Database"}, "ground_state": {"method": "r²SCAN+rVV10", "program": "our DFT code", "energy_above_hull_meV_per_atom": 0, "magnetic_order": "none"}, "notes_on_the_results": {"notes": ["VASP then relaxed the perfect cell and three of the defect's structures in DD-RSH-CAM, on the same lattice but without dispersion forces. The perfect cell's atoms moved by up to 0.02 Å, which gained 0.23 eV, and the defect's structures were given the same moves beforehand. The valence-band top is the perfect cell's highest level, moved by r²SCAN's step from its k-point to the true top. The gap of 1.47 eV is DD-RSH-CAM's by our DFT code on r²SCAN's structure, less the 0.01 eV by which relaxing narrowed it at the cell's k-point. DD-RSH-CAM's share of exact exchange falls from 100% at short range to 8% at long range, which is the inverse of the crystal's electronic permittivity, and is half way between at 0.3 Å. Where a band edge is made of d levels whose shell isn't full, DD-RSH-CAM's gap can be far too wide: by 1 to 3 eV in the monoxides from MnO to NiO (Liu et al., 2020, J. Phys.: Condens. Matter 32, 015502). In our tests it is 0.7 eV too wide in TiO₂, whose shell is empty, and in LiCoO₂, whose cobalt has no moment, it is 6.5 eV where HSE06 gives 4.2.", "A carrier is widely spread in the hybrid. In so small a cell its exchange with itself and the size correction then make its level too deep, so that isn't settled. In our tests such acceptors came out 0.15 to 0.35 eV deeper than measured.", "With r²SCAN+rVV10, VASP also relaxed the states that are stable or nearly so in a larger supercell, of 114 atoms whose images lie 13.8 Å apart, and corrected them likewise. That changed their energies by +0.03 eV at +1, +0.01 eV at 0 and −0.04 eV at −1. DD-RSH-CAM wasn't run in that cell, and its energies at those charges are given the same changes.", "As the Fermi level rises through the gap, the defect's charge goes from 0 to −1. (0/−1) isn't settled, and came out 0.17 eV above the valence-band top and 1.30 eV below the conduction-band bottom. No positive state was found to be stable in the gap (though the crossing (+1/0) lies only 0.07 eV inside the valence band).", "Counting from the valence-band top, the study from r²SCAN+rVV10's energies, in HSE06's gap of 1.5 eV, has (0/−1) shallow, about 0.086 eV from the valence-band top by a hydrogen-like model.", "At a charge of −1, it has 3 Mo at 2.69 Å and 6 S at 3.21 Å, where S had 3 Mo at 2.39 Å and 6 S at 3.17 Å, and lies 0.3 Å off the site. At a charge of 0, with one unpaired electron and 68% of the atoms' spin on eight Mo, it has 3 Mo at 2.70 Å and 6 S at 3.21 Å, where S had 3 Mo at 2.39 Å and 6 S at 3.17 Å, and lies 0.4 Å off the site.", "The defect's own relaxation in DD-RSH-CAM gained 0.01 eV at +1, 0.01 eV at 0 and 0.01 eV at −1. At a charge of 0 a carrier has a wide orbital, which in so small a cell gains up to 0.16 eV too much by exchange with itself, so it may be bound that much less.", "The following capture's numbers are only for information, and aren't settled, since its level isn't. At a charge of 0 the defect can capture an electron from the conduction-band bottom, which frees 1.30 eV. The atoms then move, by 0.3 amu^½ Å in mass-weighted distance, and give 0.01 eV to phonons, so the emission peaks at 1.29 eV. They relax too little within the cell for the phonons' energy to be told from noise, but by a classical estimate the band is 0.06 eV wide at half its height at 300 K. As it came, that energy is 44 meV, for a Huang–Rhys factor of 0.3, which is only for information. The two states' parabolas cross 34.2 eV up, which is the classical barrier to capture without light. Any error in DD-RSH-CAM's gap passes into these energies.", "The functionals r²SCAN+rVV10, HSE06 and DD-RSH-CAM agree that this defect can turn negative (an acceptor level), and that it is stable at a charge of 0 and −1. A level counts here however deep it is, and needn't dope the crystal. No level has a value in two of them. These results aren't independent: each hybrid starts from r²SCAN+rVV10's structures and spins and tries no other charge, and r²SCAN+rVV10 takes HSE06's band edges.", "The remaining notes are on the crystal's structure and ground state.", "At its size, the gap in r²SCAN+rVV10 is typically 20 to 40% too narrow, by our tests, and can be under half the real one."]}, "run_times": {"this_property": ["Our DFT code, r²SCAN DFPT permittivity and Born charges with their ground state (6 atoms, 243 k-points, further k-points of its own for the field's response): 32 s on 4 vCPUs (Intel Xeon).", "Our DFT code, RPA@r²SCAN dielectric matrix at one q-point with its ground state (6 atoms, 9 k-points, 973 empty bands, 150 eV screening cutoff): 5 s on 16 vCPUs (AMD EPYC).", "Our DFT code, DD-RSH-CAM single point (6 atoms, 243 k-points): 16 s on 16 vCPUs (AMD EPYC).", "Our DFT code, DD-RSH-CAM's screened stand-in single point with band energies (6 atoms, 243 k-points, bands at 4 k-points): 43 s on 16 vCPUs (AMD EPYC).", "Our DFT code, r²SCAN single point, 2 runs (6 atoms): 4 s (98 k-points) and 9 s (432 k-points) on 4 vCPUs (Intel Xeon).", "Our DFT code, r²SCAN single point with band energies, 4 runs (6 atoms): from 7 s (98 k-points, bands at 8 k-points) to 11 s (98 k-points, bands at 79 k-points) on 4 vCPUs (Intel Xeon), summing to 34 s.", "Our DFT code, HSE06 single point with band energies (6 atoms, 243 k-points, bands at 4 k-points): 47 s on 16 vCPUs (Intel Xeon).", "Our DFT code, r²SCAN DFPT Γ-point phonons, permittivity and Born charges with their ground state (6 atoms, 243 k-points, further k-points of its own for the field's response): 12 s on 16 vCPUs (Intel Xeon).", "pydefect, finite-size charge corrections, 16 runs: 1 to 4 s each on 4 vCPUs (AMD EPYC), summing to 39 s.", "Its runs, timed or not, include those on the perfect crystal, and the semilocal search for the defect's structures."]}}